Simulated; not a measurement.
{"formula": "Li6BeZrF12", "space_group": "I4_1/amd", "property": "elastic stiffness", "method": {"name": "r²SCAN, from the stresses under small strains with the atoms relaxed, at 0 K", "program": "dft", "known_error": "In our tests of r²SCAN on semiconductors and insulators without moments, the bulk modulus was typically 6% from the measured one (167 crystals), and the shear modulus 4%, mostly too high (57)."}, "notes": ["The remaining notes are on the crystal's structure and ground state.", "The gap of a halide in r²SCAN is typically 25 to 35% too narrow, by our tests."], "caution": "Some of these results are doubtful; see the notes after them.", "structure": {"origin_choice": 2, "cell": {"a": 6.542, "c": 18.397}, "sites": [["Li", "8e", 0, 0.25, 0.103], ["Li", "16f", 0.2352, 0, 0], ["Be", "4a", 0, 0.75, 0.125], ["Zr", "4b", 0, 0.25, 0.375], ["F", "16h", 0, 0.0197, 0.2901], ["F", "16h", 0, 0.0365, 0.5772], ["F", "16h", 0, 0.0572, 0.9255]], "relaxed_in": "r²SCAN", "starting_structure": "a measured one from the Crystallography Open Database"}, "values": {"bulk_modulus_GPa": null, "shear_modulus_GPa": null, "young_modulus_GPa": null, "poisson_ratio": null, "elastically_stable": null, "elastic_constants_GPa": null, "density_g_per_cm3": 3.12}, "measured": ["Measured: density 3.06 g/cm³ (single crystal, X-ray density)."], "ground_state": {"method": "r²SCAN", "program": "dft", "energy_above_hull_meV_per_atom": 10, "magnetic_order": "none"}, "notes_on_the_results": {"notes": ["A strain of about 1% moves atoms by up to 0.16 Å, too far for the stresses to be taken as linear in it, so there are no reliable elastic constants. The crystal is very soft along that motion, or unstable. Atoms of the site Li2, counting that element's sites in the structure's order, move furthest, one of them roughly along c, under the strain ε₃ = +1%, ε₆ = −1.5% (x along a and y in the plane of a and b).", "A linear fit to the stresses all the same gives, in GPa, C₁₁ = 107, C₁₂ = 56.8, C₁₃ = 36.5, C₃₃ = 86.7, C₄₄ = 25.2, C₆₆ = 6.8 (atoms relaxed under strains of about 1%, x along a and y in the plane of a and b). Hill's mean of those gives a bulk modulus of 61.4 GPa and a shear modulus of 19.8 GPa. These numbers may be far off, and don't count as results."]}, "run_times": {"this_property": ["r²SCAN relaxation in a fixed cell for the elastic constants, 4 runs (40 atoms, 75 k-points): from 31 s (7 steps) to 33 s (6 steps) on 16 vCPUs (AMD EPYC), summing to 2.1 min."]}}